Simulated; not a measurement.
{"formula": "Cs6Ag2Br3Cl", "space_group": "C2/m", "property": "spin–orbit splittings at the band edges", "method": {"name": "r²SCAN with spin–orbit coupling", "program": "dft", "known_error": "In our tests on 11 semiconductors with no atom heavier than tellurium, r²SCAN's split-off energies were typically 5% under the measured ones (in Carrier and Wei, arXiv:cond-mat/0403409), while its gaps are usually too narrow, and its spin splittings have had only one test against measurement (Sakano et al., arXiv:1205.3005)."}, "notes": ["The bands, and so the gap, were made self-consistent with spin–orbit coupling, with no atom moved.", "The crystal has an inversion, which with time reversal keeps every level twofold, so no band's spins are split.", "Coordinates of k are in the reciprocal axes of the conventional cell.", "The remaining notes are on the crystal's structure and ground state.", "r²SCAN+rVV10 puts Cu's and Ag's filled d levels too high, so such a compound's gap is typically 1 to 2 eV too narrow, and can close."], "structure": {"cell": {"a": 22.381, "b": 5.093, "c": 10.308, "beta": 103.99}, "sites": [["Cs", "4i", 0.1639, 0, 0.0957], ["Cs", "4i", 0.1627, 0, 0.5806], ["Cs", "4i", 0.4979, 0, 0.7392], ["Ag", "4i", 0.3325, 0, 0.1593], ["Br", "2a", 0, 0, 0], ["Br", "4i", 0.3313, 0, 0.6585], ["Cl", "2c", 0, 0, 0.5]], "relaxed_in": "r²SCAN+rVV10", "starting_structure": "a calculated one from the Alexandria database"}, "values": {"r²SCAN_gap_without_the_coupling_eV": 2.19, "r²SCAN_gap_with_the_coupling_eV": 2.19, "valence_top_at": "near k = (0.75, 0.42, −0.5)", "conduction_bottom_at": "zone-boundary point k = (1, 0, −0.5)", "valence_spin_splitting_meV": 0, "valence_spin_splitting_coefficient_α_eV_Å": 0, "conduction_spin_splitting_meV": 0, "conduction_spin_splitting_coefficient_α_eV_Å": 0}, "ground_state": {"method": "r²SCAN+rVV10", "program": "dft", "energy_above_hull_meV_per_atom": 116, "magnetic_order": "none"}, "notes_on_the_results": {"notes": ["Without the coupling, neither edge is a threefold level that lies clear of the other bands, so no split-off energy is given."]}, "run_times": {"this_property": ["r²SCAN single point, 2 runs (12 atoms): 8 s (25 k-points) and 37 s (80 k-points) on 4 vCPUs (Intel Xeon).", "r²SCAN single point with band energies, 3 runs (12 atoms, 25 k-points): from 8 s (bands at 31 k-points) to 19 s (bands at 50 k-points) on 16 vCPUs (Intel Xeon), summing to 45 s.", "r²SCAN+SOC single point with band energies (12 atoms, 25 k-points, with a search for the band edges over many further k-points): 21 s on 16 vCPUs (Intel Xeon).", "Together these used 21 vCPU-minutes."]}}